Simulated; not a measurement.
{"formula": "SrSiO3", "space_group": "P-1", "property": "lattice thermal conductivity", "of": {"temperature_K": 300}, "method": {"name": "the phonons' Boltzmann equation with three-phonon, four-phonon and isotope scattering, and wave-like tunnelling between branches, on forces from r²SCAN", "program": "The DFT code, phono3py 4.13 and FourPhonon 1.3, with our own scripts for the force constants", "known_error": "In our test of r²SCAN near 300 K on 44 crystals that are bonded in three dimensions, it lay typically 13% above single crystals' measured values and 50% above polycrystals', and one in ten was off by a factor of 2."}, "notes": ["The crystal is taken as perfectly ordered, and any mixing of its elements on one kind of site, as in a solid solution, would usually lower the conductivity, and greatly if their masses differ widely.", "The conductivity is a mean over directions, for the perfect lattice as it is at 0 K, whether or not that survives to this temperature.", "The force constants were fitted to the forces in 142 randomly displaced supercells, with Born charges found by perturbation theory with r²SCAN.", "The strongest bonds set the cubic forces' share, which says little of a loosely held atom.", "The carriers' medians are weighted by the heat that each mode carries, and that of the free path needn't be the product of the other two. These medians follow whichever modes still carry the heat, so more scattering can raise them.", "Branches are counted from the lowest at each wavevector.", "The phonons' mesh has 245 wavevectors, and a listed mode's share of the heat is that of all its equivalent wavevectors together. The modes nearest Γ also stand for the longer waves that the mesh misses, so their shares, and those of the lowest frequencies, depend on the mesh.", "Tunnelling between branches is in the conductivity, and is left out of the shares of the heat and of the medians.", "The grains' walls are taken to scatter every phonon. The values by axis within one grain have the bulk crystal's tunnelling.", "An element's sites are numbered in the order in which the structure lists them.", "Wavevectors q are in the reciprocal axes of the conventional cell.", "The remaining notes are on the crystal's structure and ground state.", "A real form can lie above another if it is made at high pressure or temperature. DFT can also misrank two forms, as r²SCAN puts rutile above anatase, and hcp Co above bcc.", "The gap in r²SCAN is typically 20 to 30% too narrow, by our tests."], "caution": "The crystal's structure or ground state is in some doubt; see the notes after the results.", "structure": {"cell": {"a": 6.944, "b": 6.957, "c": 9.705, "alpha": 69.54, "beta": 83.24, "gamma": 75.49}, "sites": [["Sr", "2i", 0.0789, 0.4124, 0.3373], ["Sr", "2i", 0.2402, 0.251, 0.9976], ["Sr", "2i", 0.4127, 0.7704, 0.349], ["Si", "2i", 0.0445, 0.0179, 0.7044], ["Si", "2i", 0.2691, 0.7698, 0.9786], ["Si", "2i", 0.3849, 0.6636, 0.7071], ["O", "2i", 0.0318, 0.7413, 0.3943], ["O", "2i", 0.1335, 0.6034, 0.0554], ["O", "2i", 0.1363, 0.1009, 0.2611], ["O", "2i", 0.1373, 0.9937, 0.862], ["O", "2i", 0.2342, 0.8939, 0.622], ["O", "2i", 0.2731, 0.4756, 0.7377], ["O", "2i", 0.3822, 0.8371, 0.0824], ["O", "2i", 0.4254, 0.3718, 0.4004], ["O", "2i", 0.4403, 0.6866, 0.8612]], "relaxed_in": "r²SCAN", "starting_structure": "a calculated one from the Materials Project"}, "values": {"conductivity_W_per_m_K": 2.4, "conductivity_by_axis_W_per_m_K": {"a": 2.2, "b": 2.4, "c": 2.3}, "principal_conductivities_W_per_m_K": [1.8, 2.3, 3.1], "isotopically_pure_conductivity_W_per_m_K": 2.4, "conductivity_in_100_nm_grains_W_per_m_K": 1.8, "conductivity_by_axis_within_one_100_nm_grain_W_per_m_K": {"a": 1.7, "b": 1.8, "c": 1.7}, "frequency_below_which_heat_is_carried_in_100_nm_grains_cm-1": {"50%": 54, "90%": 171}, "percent_of_heat_by_the_lowest_three_branches_in_100_nm_grains": 61, "lattice_thermal_diffusivity_mm2_per_s": 1.2, "isochoric_heat_capacity_MJ_per_m3_K": 2.03, "heat_carriers": {"median_free_path_nm": 32, "median_speed_km_per_s": 2.7, "median_lifetime_ps": 10, "percent_of_heat_capacity_that_carries_half_the_heat": 0.42}, "frequency_below_which_heat_is_carried_cm-1": {"50%": 46, "90%": 133}, "percent_of_heat_by_frequency_cm-1": {"0 to 25": 13, "25 to 50": 47, "50 to 75": 15, "75 to 100": 8, "100 to 125": 5, "125 to 150": 3, "150 to 175": 2, "175 to 200": 1, "200 to 225": 0, "225 to 250": 0, "over 250": 5}, "percent_of_heat_by_branch": {"1": 26, "2": 27, "3": 19, "4": 5, "5": 3, "6": 2, "7 to 90": 19}, "modes_that_carry_the_most_heat": [{"branch": 2, "at": "q = (0, 1/7, 0)", "equivalent_wavevectors": 2, "frequency_cm-1": 25, "speed_km_per_s": 4.0, "lifetime_ps": 36, "percent_of_heat": 3.9}, {"branch": 3, "at": "q = (0, 1/7, 0)", "equivalent_wavevectors": 2, "frequency_cm-1": 43, "speed_km_per_s": 5.5, "lifetime_ps": 18, "percent_of_heat": 3.5}, {"branch": 3, "at": "q = (1/7, 0, 0)", "equivalent_wavevectors": 2, "frequency_cm-1": 42, "speed_km_per_s": 5.5, "lifetime_ps": 17, "percent_of_heat": 3.4}, {"branch": 3, "at": "q = (0, 0, 1/5)", "equivalent_wavevectors": 2, "frequency_cm-1": 46, "speed_km_per_s": 6.0, "lifetime_ps": 12, "percent_of_heat": 2.9}, {"branch": 1, "at": "q = (1/7, 0, 0)", "equivalent_wavevectors": 2, "frequency_cm-1": 18, "speed_km_per_s": 2.7, "lifetime_ps": 60, "percent_of_heat": 2.9}, {"branch": 1, "at": "q = (0, 1/7, 0)", "equivalent_wavevectors": 2, "frequency_cm-1": 25, "speed_km_per_s": 3.2, "lifetime_ps": 37, "percent_of_heat": 2.6}, {"branch": 3, "at": "q = (0, 1/7, 1/5)", "equivalent_wavevectors": 2, "frequency_cm-1": 47, "speed_km_per_s": 5.3, "lifetime_ps": 13, "percent_of_heat": 2.5}, {"branch": 2, "at": "q = (1/7, 0, 0)", "equivalent_wavevectors": 2, "frequency_cm-1": 22, "speed_km_per_s": 3.0, "lifetime_ps": 40, "percent_of_heat": 2.5}], "heat_capacity_weighted_anharmonic_linewidth_percent_of_frequency": 2.2, "cubic_forces_at_classical_thermal_displacements_percent_of_harmonic": 14, "four_phonon_percent_of_heat_carrying_phonons_scattering": 6, "tunnelling_percent_of_conductivity": 13}, "ground_state": {"method": "r²SCAN", "program": "dft", "energy_above_hull_meV_per_atom": 16, "magnetic_order": "none"}, "notes_on_the_results": {"notes": ["The direction of the lowest principal value lies 34° from a.", "The conductivity would be 6% higher without four-phonon scattering, and unchanged in the relaxation-time approximation.", "Our own correction for the longest sound waves, which phono3py's mesh samples poorly, gives 17% of the conductivity.", "Tunnelling isn't calculated again for the mean values without four-phonon scattering, with one isotope of each element and in grains, but is held at 0.31 W/(m K).", "By the fitted force constants, the lowest optical mode at Γ is 56 cm⁻¹, with 76% of its kinetic energy on Sr (48% on Sr2 and 15% on Sr1) and 19% on O; and the lowest mode of the waves that double the cell, at q = (0, 0, 1/2), is 28 cm⁻¹, with 56% of its kinetic energy on Sr (21% on Sr2 and 18% on Sr3), 28% on O and 16% on Si. Under 40 cm⁻¹ the fit can be off by tens of cm⁻¹, and can hide a weak instability.", "A separate calculation of its harmonic spectrum, by frozen waves, found no imaginary mode at its own wavevectors.", "The remaining notes are on the crystal's structure and ground state.", "The crystal lies 16 meV per atom above another structure of this formula, a measured one (COD 2006166) in space group C2/c."]}, "run_times": {"this_property": ["Drawing of randomly displaced supercells: 4 s on 4 vCPUs (AMD EPYC).", "r²SCAN single point, 144 runs: from 9 s (120 atoms, 2 k-points) to 40 s (120 atoms, 4 k-points) on 16 vCPUs, summing to 43 min.", "r²SCAN single point, 2 runs (90 atoms, 2 k-points): 20 to 22 s each on 4 vCPUs (AMD EPYC).", "r²SCAN DFPT permittivity and Born charges with their ground state (30 atoms, 24 k-points, further k-points of its own for the field's response): 28 s on 16 vCPUs (AMD EPYC).", "phono3py and FourPhonon, phonon Boltzmann transport with three-phonon scattering and randomly sampled four-phonon processes, after a fit of force constants to given forces (30 atoms, 245 three-phonon q-points): 31 min on 32 vCPUs (AMD EPYC).", "Together these used 28 vCPU-hours."]}}